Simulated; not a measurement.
{"material": "In₀.₀₆₂₅Al₀.₉₃₇₅N/Al₀.₅Ga₀.₅N on AlN(0001)", "family": "junctions of wurtzite nitrides and oxides", "design": {"substrate": "AlN", "face": "0001", "first": "In0.0625Al0.9375N", "second": "Al0.5Ga0.5N"}, "junction": "In₀.₀₆₂₅Al₀.₉₃₇₅N/Al₀.₅Ga₀.₅N on AlN(0001)", "substrate": "AlN", "face": "0001", "method": "VASP. Each layer is strained to the substrate's lattice and relaxed in r²SCAN+rVV10. Its band edges are HSE06's, plus the shift that spin–orbit coupling gives the valence edge in r²SCAN. A superlattice of the two, relaxed in r²SCAN, lines them up. An alloy's conduction edge is the centre of its lowest unfolded valley.", "check_against_measurements": {"summary": "Against ten measured wurtzite junctions, all with GaN or ZnO as one side, changes in the barrier for holes were worse than predicting none. That comes from ScAlN on GaN, which missed a second-hand value (Jin et al., 2020, as quoted by Lonergan et al., 2026) by 0.79 eV. Our DFT code gives the same barrier within 0.01, and the cause is unchecked. Scandium was left out of these rules after that was seen. The other nine missed by 0.07 on average, where their measured barriers average only 0.11 and none is over 0.25, so they miss the bar too. Of four barriers for electrons, two came out at about half the measured value, and one at over twice it. Larger barriers are unchecked, and the gaps weren't scored.", "properties": {"barrier for electrons": {"bar": "missed, with only four measured junctions against the six needed, which were 0.18 eV off on barriers that average 0.33", "least_change_taken_as_resolved": "0.35 eV"}, "barrier for holes": {"bar": "missed, with an error in a change of 0.25 eV, or 0.09 without one junction with scandium, where predicting no change has 0.17 and the bar is half of that", "least_change_taken_as_resolved": "0.35 eV"}}, "failed": {"barrier for holes, counting one junction with scandium, which was then left out of the family": "an error in a change of 0.25 eV, against a bar of 0.09 and 0.17 for predicting no change"}}, "limits": "The atoms are at rest and the interfaces abrupt. Each layer is taken as coherent and uniform, whether or not it could be grown so. This method's gaps are mostly too small, by up to about 0.3 eV in cubic III–V compounds, 0.5 in cubic II–VI ones and 0.9 in ZnO, so it can close a narrow gap that is really open. On this polar face the layers' polarisation gives them fields. The barriers are the steps at the interfaces, without those. An alloy's small cell can split its top valence bands without any strain, which lifts its valence edge. The small cell also mixes the valleys, so the conduction edge can lie 0.3 eV above the cell's lowest level, and is then uncertain by about 0.1. The line-up is the mean over two cuts of the alloy's cell, of which the first is shown.", "definition": "A barrier is the step in energy that a carrier meets in passing from the first layer into the second, as the mean of the superlattice's two interfaces. For electrons it is the second layer's conduction edge less the first's, and for holes the first layer's valence edge less the second's.", "barriers_eV": {"HSE06": {"electrons": -0.345, "holes": -0.275}, "HSE06 with spin–orbit coupling": {"electrons": -0.345, "holes": -0.262}}, "alignment_as_calculated": "of type I, with both carriers in the second layer, though its smaller barrier is near enough to zero for the method's error to change the type", "fields_along_0001_in_the_superlattices_layers_MV_per_cm": [1.5, -2.0], "first_layer": {"material": "In0.0625Al0.9375N", "cell": "one special quasirandom structure of 32 atoms", "unstrained_a_by_Vegards_law_A": 3.129, "mean_strain_in_plane_percent": -0.86, "strain_along_growth_axis_percent": 0.61, "mean_tensile_stress_in_plane_GPa": -4.1, "mean_bond_lengths_A": {"Al–N": 1.887, "In–N": 2.075}, "band_gap_eV": {"HSE06": 4.989, "HSE06 with spin–orbit coupling": 4.974}, "HSE06_valleys_above_conduction_edge_eV": {"Γ": [0.0], "U": [0.98, 0.98, 0.98], "K": [1.11], "M": [1.83, 1.83, 1.83]}, "r2SCAN_splitting_of_top_two_valence_bands_by_strain_and_the_cells_low_symmetry_eV": 0.031, "structure_before_relaxing": {"cell_A": [[6.204, 0.0, 0.0], [-3.102, 5.373, 0.0], [0.0, 0.0, 10.086]], "symbols": ["In", "N", "Al", "N", "Al", "N", "Al", "N", "Al", "N", "Al", "N", "Al", "N", "Al", "N", "Al", "N", "Al", "N", "Al", "N", "Al", "N", "Al", "N", "Al", "N", "Al", "N", "Al", "N"], "positions_A": [[-0.0, 1.791, 1.261], [-0.0, 1.791, 3.152], [1.551, 0.895, 3.782], [1.551, 0.895, 0.63], [-0.0, 1.791, 6.304], [-0.0, 1.791, 8.195], [1.551, 0.895, 8.826], [1.551, 0.895, 5.674], [-1.551, 4.477, 1.261], [-1.551, 4.477, 3.152], [-0.0, 3.582, 3.782], [-0.0, 3.582, 0.63], [-1.551, 4.477, 6.304], [-1.551, 4.477, 8.195], [-0.0, 3.582, 8.826], [-0.0, 3.582, 5.674], [3.102, 1.791, 1.261], [3.102, 1.791, 3.152], [4.653, 0.895, 3.782], [4.653, 0.895, 0.63], [3.102, 1.791, 6.304], [3.102, 1.791, 8.195], [4.653, 0.895, 8.826], [4.653, 0.895, 5.674], [1.551, 4.477, 1.261], [1.551, 4.477, 3.152], [3.102, 3.582, 3.782], [3.102, 3.582, 0.63], [1.551, 4.477, 6.304], [1.551, 4.477, 8.195], [3.102, 3.582, 8.826], [3.102, 3.582, 5.674]]}, "structure_after_relaxing": {"cell_A": [[6.204, 0.0, 0.0], [-3.102, 5.373, 0.0], [0.0, 0.0, 10.095]], "symbols": ["In", "N", "Al", "N", "Al", "N", "Al", "N", "Al", "N", "Al", "N", "Al", "N", "Al", "N", "Al", "N", "Al", "N", "Al", "N", "Al", "N", "Al", "N", "Al", "N", "Al", "N", "Al", "N"], "positions_A": [[-0.0, 1.791, 1.289], [-0.0, 1.791, 3.398], [1.572, 0.883, 3.831], [1.671, 0.826, 0.558], [0.0, 1.791, 6.292], [-0.0, 1.791, 8.209], [1.566, 0.887, 8.778], [1.564, 0.888, 5.72], [-1.54, 4.483, 1.237], [-1.545, 4.481, 3.16], [0.0, 3.606, 3.831], [0.0, 3.721, 0.558], [-1.559, 4.473, 6.305], [-1.564, 4.47, 8.189], [0.0, 3.599, 8.778], [-0.0, 3.597, 5.72], [3.102, 1.779, 1.237], [3.102, 1.784, 3.16], [4.632, 0.883, 3.831], [4.533, 0.826, 0.558], [3.102, 1.801, 6.305], [3.102, 1.806, 8.189], [4.638, 0.887, 8.778], [4.64, 0.888, 5.72], [1.54, 4.483, 1.237], [1.545, 4.481, 3.16], [3.102, 3.582, 3.762], [3.102, 3.582, 0.648], [1.559, 4.473, 6.305], [1.564, 4.47, 8.189], [3.102, 3.582, 8.821], [3.102, 3.582, 5.666]]}}, "second_layer": {"material": "Al0.5Ga0.5N", "cell": "one special quasirandom structure of 32 atoms", "unstrained_a_by_Vegards_law_A": 3.142, "mean_strain_in_plane_percent": -1.27, "strain_along_growth_axis_percent": 0.79, "mean_tensile_stress_in_plane_GPa": -6.0, "mean_bond_lengths_A": {"Al–N": 1.881, "Ga–N": 1.932}, "band_gap_eV": {"HSE06": 4.369, "HSE06 with spin–orbit coupling": 4.367}, "HSE06_valleys_above_conduction_edge_eV": {"Γ": [0.0], "U": [1.34, 1.36, 1.35], "K": [1.73], "M": [2.31, 2.36, 2.34]}, "r2SCAN_splitting_of_top_two_valence_bands_by_strain_and_the_cells_low_symmetry_eV": 0.024, "structure_before_relaxing": {"cell_A": [[6.204, 0.0, 0.0], [-3.102, 5.373, 0.0], [0.0, 0.0, 10.23]], "symbols": ["Al", "N", "Al", "N", "Ga", "N", "Ga", "N", "Al", "N", "Al", "N", "Ga", "N", "Ga", "N", "Al", "N", "Ga", "N", "Al", "N", "Ga", "N", "Ga", "N", "Al", "N", "Ga", "N", "Al", "N"], "positions_A": [[-0.0, 1.791, 1.279], [-0.0, 1.791, 3.197], [1.551, 0.895, 3.836], [1.551, 0.895, 0.639], [-0.0, 1.791, 6.394], [-0.0, 1.791, 8.312], [1.551, 0.895, 8.952], [1.551, 0.895, 5.755], [-1.551, 4.477, 1.279], [-1.551, 4.477, 3.197], [-0.0, 3.582, 3.836], [-0.0, 3.582, 0.639], [-1.551, 4.477, 6.394], [-1.551, 4.477, 8.312], [-0.0, 3.582, 8.952], [-0.0, 3.582, 5.755], [3.102, 1.791, 1.279], [3.102, 1.791, 3.197], [4.653, 0.895, 3.836], [4.653, 0.895, 0.639], [3.102, 1.791, 6.394], [3.102, 1.791, 8.312], [4.653, 0.895, 8.952], [4.653, 0.895, 5.755], [1.551, 4.477, 1.279], [1.551, 4.477, 3.197], [3.102, 3.582, 3.836], [3.102, 3.582, 0.639], [1.551, 4.477, 6.394], [1.551, 4.477, 8.312], [3.102, 3.582, 8.952], [3.102, 3.582, 5.755]]}, "structure_after_relaxing": {"cell_A": [[6.204, 0.0, 0.0], [-3.102, 5.373, 0.0], [0.0, 0.0, 10.232]], "symbols": ["Al", "N", "Al", "N", "Ga", "N", "Ga", "N", "Al", "N", "Al", "N", "Ga", "N", "Ga", "N", "Al", "N", "Ga", "N", "Al", "N", "Ga", "N", "Ga", "N", "Al", "N", "Ga", "N", "Al", "N"], "positions_A": [[0.003, 1.789, 1.298], [0.032, 1.808, 3.186], [1.555, 0.896, 3.806], [1.553, 0.894, 0.707], [0.01, 1.792, 6.377], [0.005, 1.792, 8.314], [1.558, 0.897, 8.981], [1.589, 0.913, 5.702], [-1.559, 4.475, 1.295], [-1.557, 4.477, 3.196], [-0.007, 3.581, 3.807], [-0.036, 3.563, 0.695], [-1.553, 4.479, 6.377], [-1.585, 4.462, 8.326], [-0.005, 3.584, 8.981], [-0.002, 3.583, 5.691], [3.099, 1.798, 1.286], [3.068, 1.815, 3.171], [4.648, 0.903, 3.831], [4.652, 0.936, 0.687], [3.093, 1.796, 6.38], [3.095, 1.831, 8.276], [4.644, 0.903, 8.963], [4.618, 0.915, 5.775], [1.561, 4.472, 1.291], [1.556, 4.44, 3.235], [3.109, 3.576, 3.823], [3.141, 3.559, 0.623], [1.554, 4.467, 6.387], [1.583, 4.456, 8.342], [3.106, 3.574, 8.96], [3.105, 3.54, 5.709]]}}, "superlattice_before_relaxing": {"cell_A": [[6.204, 0.0, 0.0], [-3.102, 5.373, 0.0], [0.0, 0.0, 30.49]], "symbols": ["In", "N", "Al", "N", "Al", "N", "Al", "N", "Al", "N", "Al", "N", "Al", "N", "Al", "N", "Al", "N", "Al", "N", "Al", "N", "Al", "N", "Al", "N", "Al", "N", "Al", "N", "Al", "N", "In", "N", "Al", "N", "Al", "N", "Al", "N", "Al", "N", "Al", "N", "Al", "N", "Al", "N", "Al", "N", "Al", "N", "Ga", "N", "Ga", "N", "Al", "N", "Al", "N", "Ga", "N", "Ga", "N", "Al", "N", "Ga", "N", "Al", "N", "Ga", "N", "Ga", "N", "Al", "N", "Ga", "N", "Al", "N", "Al", "N", "Al", "N", "Al", "N", "Al", "N", "Al", "N", "Ga", "N", "Ga", "N", "Al", "N"], "positions_A": [[-0.0, 1.791, 1.289], [-0.0, 1.791, 3.398], [1.572, 0.883, 3.831], [1.671, 0.826, 0.558], [-0.0, 1.791, 6.292], [-0.0, 1.791, 8.209], [1.566, 0.887, 8.778], [1.564, 0.888, 5.72], [-1.54, 4.483, 1.237], [-1.545, 4.481, 3.16], [-0.0, 3.606, 3.831], [-0.0, 3.721, 0.558], [-1.559, 4.473, 6.305], [-1.564, 4.47, 8.189], [-0.0, 3.599, 8.778], [0.0, 3.597, 5.72], [3.102, 1.779, 1.237], [3.102, 1.784, 3.16], [4.632, 0.883, 3.831], [4.533, 0.826, 0.558], [3.102, 1.801, 6.305], [3.102, 1.806, 8.189], [4.638, 0.887, 8.778], [4.64, 0.888, 5.72], [1.54, 4.483, 1.237], [1.545, 4.481, 3.16], [3.102, 3.582, 3.762], [3.102, 3.582, 0.648], [1.559, 4.473, 6.305], [1.564, 4.47, 8.189], [3.102, 3.582, 8.821], [3.102, 3.582, 5.666], [-0.0, 1.791, 11.384], [-0.0, 1.791, 13.493], [1.572, 0.883, 13.926], [1.671, 0.826, 10.653], [-1.54, 4.483, 11.332], [-1.545, 4.481, 13.255], [-0.0, 3.606, 13.926], [-0.0, 3.721, 10.653], [3.102, 1.779, 11.332], [3.102, 1.784, 13.255], [4.632, 0.883, 13.926], [4.533, 0.826, 10.653], [1.54, 4.483, 11.332], [1.545, 4.481, 13.255], [3.102, 3.582, 13.857], [3.102, 3.582, 10.743], [0.003, 1.789, 16.44], [0.032, 1.808, 18.328], [1.555, 0.896, 18.949], [1.553, 0.894, 15.85], [0.01, 1.792, 21.519], [0.005, 1.792, 23.457], [1.558, 0.897, 24.123], [1.589, 0.913, 20.844], [-1.559, 4.475, 16.438], [-1.557, 4.477, 18.339], [-0.007, 3.581, 18.95], [-0.036, 3.563, 15.837], [-1.553, 4.479, 21.52], [-1.585, 4.462, 23.469], [-0.005, 3.584, 24.124], [-0.002, 3.583, 20.833], [3.099, 1.798, 16.429], [3.068, 1.815, 18.313], [4.648, 0.903, 18.974], [4.652, 0.936, 15.829], [3.093, 1.796, 21.523], [3.095, 1.831, 23.419], [4.644, 0.903, 24.106], [4.618, 0.915, 20.917], [1.561, 4.472, 16.434], [1.556, 4.44, 18.377], [3.109, 3.576, 18.965], [3.141, 3.559, 15.765], [1.554, 4.467, 21.529], [1.583, 4.456, 23.485], [3.106, 3.574, 24.102], [3.105, 3.54, 20.852], [0.003, 1.789, 26.672], [0.032, 1.808, 28.56], [1.555, 0.896, 29.181], [1.553, 0.894, 26.082], [-1.559, 4.475, 26.669], [-1.557, 4.477, 28.571], [-0.007, 3.581, 29.182], [-0.036, 3.563, 26.069], [3.099, 1.798, 26.661], [3.068, 1.815, 28.545], [4.648, 0.903, 29.206], [4.652, 0.936, 26.061], [1.561, 4.472, 26.666], [1.556, 4.44, 28.609], [3.109, 3.576, 29.197], [3.141, 3.559, 25.997]]}, "superlattice_after_relaxing": {"cell_A": [[6.204, 0.0, 0.0], [-3.102, 5.373, 0.0], [0.0, 0.0, 30.49]], "symbols": ["In", "N", "Al", "N", "Al", "N", "Al", "N", "Al", "N", "Al", "N", "Al", "N", "Al", "N", "Al", "N", "Al", "N", "Al", "N", "Al", "N", "Al", "N", "Al", "N", "Al", "N", "Al", "N", "In", "N", "Al", "N", "Al", "N", "Al", "N", "Al", "N", "Al", "N", "Al", "N", "Al", "N", "Al", "N", "Al", "N", "Ga", "N", "Ga", "N", "Al", "N", "Al", "N", "Ga", "N", "Ga", "N", "Al", "N", "Ga", "N", "Al", "N", "Ga", "N", "Ga", "N", "Al", "N", "Ga", "N", "Al", "N", "Al", "N", "Al", "N", "Al", "N", "Al", "N", "Al", "N", "Ga", "N", "Ga", "N", "Al", "N"], "positions_A": [[0.014, 1.797, 1.299], [-0.001, 1.791, 3.405], [1.568, 0.882, 3.844], [1.676, 0.826, 0.547], [-0.002, 1.79, 6.301], [-0.001, 1.79, 8.215], [1.565, 0.886, 8.786], [1.562, 0.887, 5.728], [-1.539, 4.485, 1.24], [-1.547, 4.481, 3.163], [-0.003, 3.605, 3.842], [-0.001, 3.723, 0.554], [-1.56, 4.472, 6.316], [-1.564, 4.469, 8.196], [-0.0, 3.598, 8.788], [-0.002, 3.596, 5.727], [3.095, 1.784, 1.254], [3.095, 1.785, 3.171], [4.63, 0.882, 3.835], [4.533, 0.83, 0.62], [3.101, 1.799, 6.313], [3.102, 1.805, 8.195], [4.637, 0.886, 8.789], [4.638, 0.887, 5.722], [1.541, 4.475, 1.248], [1.543, 4.476, 3.168], [3.101, 3.582, 3.774], [3.105, 3.581, 0.644], [1.558, 4.472, 6.313], [1.563, 4.469, 8.195], [3.101, 3.581, 8.831], [3.101, 3.582, 5.674], [0.001, 1.789, 11.397], [0.003, 1.789, 13.501], [1.574, 0.88, 13.939], [1.671, 0.826, 10.658], [-1.54, 4.483, 11.339], [-1.545, 4.482, 13.257], [-0.003, 3.605, 13.934], [0.001, 3.719, 10.661], [3.101, 1.777, 11.341], [3.101, 1.783, 13.261], [4.632, 0.885, 13.936], [4.534, 0.825, 10.662], [1.541, 4.483, 11.346], [1.546, 4.48, 13.269], [3.107, 3.58, 13.868], [3.101, 3.581, 10.75], [0.003, 1.792, 16.4], [0.033, 1.81, 18.304], [1.552, 0.899, 18.936], [1.565, 0.885, 15.83], [0.01, 1.792, 21.51], [0.004, 1.791, 23.452], [1.558, 0.898, 24.115], [1.588, 0.915, 20.836], [-1.556, 4.477, 16.44], [-1.557, 4.477, 18.339], [-0.007, 3.578, 18.94], [-0.036, 3.581, 15.815], [-1.553, 4.48, 21.507], [-1.584, 4.463, 23.462], [-0.005, 3.583, 24.115], [-0.002, 3.582, 20.826], [3.098, 1.796, 16.426], [3.067, 1.817, 18.311], [4.651, 0.907, 18.96], [4.639, 0.926, 15.818], [3.093, 1.796, 21.512], [3.095, 1.83, 23.412], [4.644, 0.903, 24.101], [4.618, 0.916, 20.909], [1.558, 4.472, 16.44], [1.556, 4.44, 18.381], [3.109, 3.576, 18.96], [3.141, 3.563, 15.77], [1.553, 4.469, 21.518], [1.582, 4.457, 23.479], [3.106, 3.574, 24.087], [3.105, 3.541, 20.848], [0.004, 1.791, 26.675], [0.034, 1.811, 28.577], [1.569, 0.885, 29.16], [1.552, 0.895, 26.08], [-1.562, 4.472, 26.654], [-1.563, 4.471, 28.554], [-0.007, 3.6, 29.17], [-0.035, 3.561, 26.066], [3.1, 1.804, 26.65], [3.068, 1.827, 28.536], [4.636, 0.894, 29.182], [4.654, 0.937, 26.063], [1.566, 4.468, 26.651], [1.564, 4.433, 28.593], [3.11, 3.58, 29.208], [3.142, 3.558, 25.981]]}, "run_times": ["r²SCAN+rVV10 relaxation of a strained layer in VASP, 2 runs (32 atoms): 785 to 1,158 s each on 16 vCPUs (AMD EPYC, Intel Xeon).", "r²SCAN and HSE06 levels of a strained layer in VASP, 2 runs (32 atoms): 778 to 1,440 s each on 16 vCPUs (AMD EPYC).", "r²SCAN levels of a strained layer, without and with spin–orbit coupling, in VASP, 2 runs (32 atoms): 345 to 1,133 s each on 16 vCPUs (Intel Xeon).", "r²SCAN relaxation of the superlattice in VASP, 2 runs (96 atoms): 941 to 1,075 s each on 60 vCPUs (AMD EPYC)."]}